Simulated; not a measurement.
{"formula": "CaAgP", "space_group": "P-62m", "property": "surface energy and work function", "of": {"face": "(1 1 -2 0)", "terminations": ["Ag, with 2 Ag at 0.86 Å beneath it as cut", "2 Ca, with Ca at 0.83 Å beneath it as cut"]}, "method": {"name": "r²SCAN on a slab", "program": "dft", "known_error": "In our r²SCAN tests, work functions were 0.2 eV too low on average and up to 0.7 (37 faces of 16 crystals), and five elements' mean surface energies within 21% of measurement; compounds' are untested."}, "notes": ["The surface stress is rough: in our test on one face of a metal, it went from 0.8 to 1.9 N/m with the mesh and the thickness.", "The cut breaks 23.6 Ca–Ag (3.16 to 3.28 Å), 9.8 Ca–P (2.90 to 2.98 Å), 7.9 Ag–P (2.68 to 2.74 Å) and 3.9 Ag–Ag (3.07 Å) bonds per nm², for the two new faces together.", "The slab's two sides differ, so its energy and stress are their means, and any pair of numbers is in the order of the terminations.", "The slab is bare and stoichiometric. A learned potential (PET-OMat) chose its cut and starting positions, from which r²SCAN relaxed it, with its middle held. A reconstruction may have been missed, and no other thickness was tried."], "caution": "The crystal's structure or ground state is in some doubt; see the notes after the results.", "structure": {"cell": {"a": 7.031, "c": 4.184}, "sites": [["Ca", "3f", 0.4119, 0, 0], ["Ag", "3g", 0.7482, 0, 0.5], ["P", "1a", 0, 0, 0], ["P", "2d", "1/3", "2/3", 0.5]], "relaxed_in": "r²SCAN", "starting_structure": "a measured one from the Crystallography Open Database", "slab": {"atoms": 27, "thickness_A": 10.5, "surface_cell": {"a": 4.18, "b": 12.18, "gamma": 90.0}}}, "values": {"mean_surface_energy_J_per_m2": 1.13, "work_function_eV": [4.15, 2.32], "mean_tensile_surface_stress_averaged_over_directions_N_per_m": 0.6, "outer_atoms_move_out_from_slab_middle_A": [{"Ag": -0.38}, {"Ca": -0.12}]}, "ground_state": {"method": "r²SCAN", "program": "dft", "energy_above_hull_meV_per_atom": 0, "magnetic_order": "none"}, "notes_on_the_results": {"notes": ["Another cut of this face gives 1.12 J/m², as the mean of its two sides.", "The remaining notes are on the crystal's structure and ground state.", "The ground state's bands, in r²SCAN, touch or overlap only slightly, and that functional can close a real gap."]}, "run_times": {"this_property": ["The learned potential PET-OMat, first guess at the structure, which DFT may not use (9 atoms): 9 s on 4 vCPUs (AMD EPYC).", "The learned potential PET-OMat, screening and relaxations of candidate slabs, 3 runs (at most 128 atoms): from 57 s (1 face) to 4.8 min (11 faces) on 16 vCPUs (AMD EPYC), summing to 6.9 min.", "r²SCAN relaxation in a fixed cell, 5 runs (cell with vacuum): from 37 s (27 atoms, 27 k-points, 5 steps) to 2.8 min (54 atoms, 15 k-points, 7 steps) on 16 vCPUs, summing to 7.3 min.", "r²SCAN single point, 7 runs: from 74 s (27 atoms, 65 k-points, cell with vacuum) to 3.4 min (54 atoms, 56 k-points, cell with vacuum) on 16 vCPUs (Intel Xeon), summing to 13 min.", "r²SCAN single point, 3 runs (9 atoms): from 2.8 min (1,144 k-points) to 2.9 min (1,235 k-points) on 4 vCPUs (Intel Xeon), summing to 8.5 min.", "r²SCAN single point with band energies (36 atoms, 49 k-points, bands at 13 k-points, cell with vacuum): 3.0 min on 16 vCPUs (Intel Xeon).", "Together these used 8.6 vCPU-hours.", "These runs were for 5 cuts of its faces together."]}}